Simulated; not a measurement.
{"formula": "VPt3", "space_group": "Pm-3m", "property": "surface energy and work function", "of": {"face": "(1 0 0)", "terminations": ["VPt, with 2 Pt at 1.95 Å beneath it as cut", "2 Pt, with VPt at 1.95 Å beneath it as cut"]}, "method": {"name": "r²SCAN on a slab", "program": "dft", "known_error": "In our r²SCAN tests on four faces of Fe and Ni, work functions were 0.25 to 1.0 eV too low, and Fe's mean surface energy matched measurement; other magnets' are untested."}, "notes": ["The slab was started in the crystal's magnetic order, and no other was tried at the face.", "The surface stress is rough: in our test on one face of a metal, it went from 0.8 to 1.9 N/m with the mesh and the thickness.", "The moments are sizes, for each element's outermost atoms, however deep those lie. Each is within a sphere whose radius is about 0.4 of its atom's shortest bond, so a change in that bond at the face changes the value by that alone.", "The cut breaks 26.3 Pt–Pt (2.76 Å) and 26.3 V–Pt (2.76 Å) bonds per nm², for the two new faces together.", "The slab's two sides differ, so its energy and stress are their means, and any pair of numbers is in the order of the terminations.", "The slab is bare and stoichiometric. A learned potential (PET-OMat) chose its cut and starting positions, from which r²SCAN relaxed it, with its middle held. A reconstruction may have been missed, and no other thickness was tried.", "The values leave out spin–orbit coupling.", "The remaining notes are on the crystal's structure and ground state.", "r²SCAN can give a metal moments that are too large, or that the real one lacks, and can choose the wrong order."], "values": {"mean_surface_energy_J_per_m2": 2.36, "work_function_eV": [5.03, 5.14], "mean_tensile_surface_stress_averaged_over_directions_N_per_m": 2.5, "outer_atoms_move_out_from_slab_middle_A": [{"V": -0.04, "Pt": -0.02}, {"Pt": -0.09}], "moment_within_spheres_of_topmost_atoms_μB": [{"V": 2.08}, {"V": 1.35}], "their_moment_within_spheres_in_the_crystal_μB": [{"V": 1.69}, {"V": 1.69}]}, "structure": {"cell": {"a": 3.899}, "sites": [["V", "1a", 0, 0, 0], ["Pt", "3c", 0, 0.5, 0.5]], "relaxed_in": "r²SCAN", "starting_structure": "a measured one from the Crystallography Open Database", "slab": {"atoms": 12, "thickness_A": 11.7, "surface_cell": {"a": 3.9, "b": 3.9, "gamma": 90.0}}}, "ground_state": {"method": "r²SCAN", "program": "dft", "energy_above_hull_meV_per_atom": 0, "magnetic_order": "ferromagnetic"}, "notes_on_the_results": {"notes": ["Another cut of this face gives 2.35 J/m²."]}, "run_times": {"this_property": ["The learned potential PET-OMat, first guess at the structure, which DFT may not use (4 atoms): 7 s on 4 vCPUs (Intel Xeon).", "The learned potential PET-OMat, screening and relaxations of candidate slabs, 3 runs (at most 96 atoms): from 23 s (1 face) to 53 s (8 faces) on 16 vCPUs, summing to 1.7 min.", "r²SCAN relaxation in a fixed cell, 5 runs (spin-polarised, cell with vacuum): from 2.2 min (12 atoms, 100 k-points, 4 steps) to 14 min (32 atoms, 35 k-points, 5 steps) on 16 vCPUs (AMD EPYC), summing to 29 min.", "r²SCAN single point, 7 runs (spin-polarised): from 57 s (8 atoms, 1,700 k-points) to 6.3 min (32 atoms, 70 k-points, cell with vacuum) on 16 vCPUs (AMD EPYC), summing to 20 min.", "r²SCAN single point, 3 runs (4 atoms, spin-polarised): from 40 s (3,332 k-points) to 2.2 min (3,360 k-points) on 4 vCPUs (AMD EPYC), summing to 4.7 min.", "Together these used 14 vCPU-hours.", "These runs were for 5 cuts of its faces together."]}}